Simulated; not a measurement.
{"formula": "K3B3O4(OH)4·2H2O", "space_group": "Cmc2_1", "property": "electric field gradients and quadrupole couplings", "method": {"name": "r²SCAN", "program": "dft", "known_error": "In our tests on 74 crystals, 83 quadrupole couplings of various elements lay typically 10% from the measured ones, and within 25% four times in five, though small ones can be far off."}, "notes": ["The gradients are for atoms at rest. Vzz is the tensor's principal value of largest size. A coupling is the size of eQVzz/h, for the isotope's tabulated quadrupole moment Q (Stone, IAEA, INDC(NDS)-0833, 2021). A site's number counts its element's sites in the structure's order.", "Our tests had no ²H. Where water or a CH₃, NH₃ or NH₄ group turns, a measured coupling is an average, and can be far smaller.", "The remaining notes are on the crystal's structure and ground state.", "The gap in r²SCAN is typically 20 to 30% too narrow, by our tests."], "caution": "Some of these results are doubtful; see the notes after them.", "values": {"sites": {"K1": {"Vzz_1e21_V_per_m2": -3.58, "asymmetry": 0.59, "isotope": "39K", "quadrupole_coupling_size_MHz": 5.22, "highest_NQR_line_MHz": 2.76}, "K2": {"Vzz_1e21_V_per_m2": -2.2, "asymmetry": 0.44, "isotope": "39K", "quadrupole_coupling_size_MHz": 3.21, "highest_NQR_line_MHz": 1.65}, "H1": {"Vzz_1e21_V_per_m2": 3.52, "asymmetry": 0.06, "isotope": "2H", "quadrupole_coupling_size_MHz": 0.243, "highest_NQR_line_MHz": 0.186}, "H2": {"Vzz_1e21_V_per_m2": 2.52, "asymmetry": 0.13, "isotope": "2H", "quadrupole_coupling_size_MHz": 0.174, "highest_NQR_line_MHz": 0.136}, "H3": {"Vzz_1e21_V_per_m2": 3.15, "asymmetry": 0.11, "isotope": "2H", "quadrupole_coupling_size_MHz": 0.217, "highest_NQR_line_MHz": 0.169}, "H4": {"Vzz_1e21_V_per_m2": 3.44, "asymmetry": 0.06, "isotope": "2H", "quadrupole_coupling_size_MHz": 0.238, "highest_NQR_line_MHz": 0.182}, "B1": {"Vzz_1e21_V_per_m2": 2.54, "asymmetry": 0.3, "Vzz_axis": "at 90° to its shortest bond (to O)", "isotope": "11B", "quadrupole_coupling_size_MHz": 2.5, "highest_NQR_line_MHz": 1.27}, "B2": {"Vzz_1e21_V_per_m2": -0.33, "asymmetry": 0.56, "Vzz_axis": "at 17° to its shortest bond (to O)", "isotope": "11B", "quadrupole_coupling_size_MHz": 0.323, "highest_NQR_line_MHz": 0.17}, "O1": {"Vzz_1e21_V_per_m2": 9.23, "asymmetry": 0.73, "isotope": "17O", "quadrupole_coupling_size_MHz": 5.71, "highest_NQR_line_MHz": 1.58}, "O2": {"Vzz_1e21_V_per_m2": -5.01, "asymmetry": 0.71, "isotope": "17O", "quadrupole_coupling_size_MHz": 3.1, "highest_NQR_line_MHz": 0.861}, "O3": {"Vzz_1e21_V_per_m2": 7.85, "asymmetry": 0.05, "isotope": "17O", "quadrupole_coupling_size_MHz": 4.86, "highest_NQR_line_MHz": 1.46}, "O4": {"Vzz_1e21_V_per_m2": 12.0, "asymmetry": 0.72, "isotope": "17O", "quadrupole_coupling_size_MHz": 7.44, "highest_NQR_line_MHz": 2.06}, "O5": {"Vzz_1e21_V_per_m2": -11.6, "asymmetry": 0.9, "isotope": "17O", "quadrupole_coupling_size_MHz": 7.18, "highest_NQR_line_MHz": 1.93}, "O6": {"Vzz_1e21_V_per_m2": 11.0, "asymmetry": 0.84, "isotope": "17O", "quadrupole_coupling_size_MHz": 6.82, "highest_NQR_line_MHz": 1.85}}}, "structure": {"cell": {"a": 13.612, "b": 7.797, "c": 8.989}, "sites": [["K", "4a", 0, 0.0623, 0], ["K", "8b", 0.2116, 0.4519, 0.0077], ["H", "8b", 0.0776, 0.272, 0.5356], ["H", "8b", 0.1007, 0.2225, 0.7596], ["H", "8b", 0.1601, 0.0484, 0.77], ["H", "8b", 0.2321, 0.2184, 0.2403], ["B", "4a", 0, 0.4779, 0.7421], ["B", "8b", 0.092, 0.2522, 0.3052], ["O", "4a", 0, 0.1685, 0.2745], ["O", "4a", 0, 0.3115, 0.697], ["O", "8b", 0.0882, 0.438, 0.2657], ["O", "8b", 0.1249, 0.2319, 0.4616], ["O", "8b", 0.1592, 0.1672, 0.8077], ["O", "8b", 0.169, 0.1677, 0.2122]], "relaxed_in": "r²SCAN", "starting_structure": "a measured one from the Crystallography Open Database"}, "ground_state": {"method": "r²SCAN", "program": "dft", "energy_above_hull_meV_per_atom": 0, "magnetic_order": "none"}, "notes_on_the_results": {"notes": ["By Löwdin's projections, B1's p orbital along the axis of Vzz holds 0.57 electrons, and the two across it 0.63 each on average; B2's p orbital along the axis of Vzz holds 0.59 electrons, and the two across it 0.59 each on average. These counts move charge from anions to cations, so they compare only between sites with like neighbours, and to about 0.03 electron. In our tests an imbalance of under 0.2 electron followed the gradient poorly.", "Where the asymmetry is near 1, Vzz's sign and axis say little."]}, "run_times": {"this_property": ["r²SCAN single point with electric field gradients (48 atoms, 90 k-points): 14 s on 16 vCPUs (AMD EPYC).", "r²SCAN single point (48 atoms, 90 k-points): 24 s on 16 vCPUs (AMD EPYC).", "Together these used 10 vCPU-minutes."]}}